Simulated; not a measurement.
{"formula": "YTe3", "space_group": "Cmcm", "property": "phonon spectrum", "method": {"name": "harmonic phonons by finite displacements in r²SCAN+rVV10", "program": "The DFT code for the forces and phonopy 4.13 for the interpolation, with our own scripts for the force constants and sums", "known_error": "In our tests on crystals that r²SCAN makes metals without moments, the entropy at 298 K was typically 2% from the measured one and at worst 13% too low (13 crystals), the highest optical frequency at Γ, without any longitudinal shift, typically 4% and at worst 14% (14), and the zone's boundary wasn't tested."}, "notes": ["The force constants are from frozen waves at 6 distinct wavevectors, on a superlattice that is at least 8 Å across. One 10.5 Å across wasn't run, since it might have passed our limits on one calculation's memory, time or number of runs. The softest waves were calculated again with more k-points.", "The electrons are smeared by 0.15 eV, which weakens any anomaly that comes from the Fermi surface.", "The sums over the modes are given whether or not the crystal survives to each temperature, and leave out anharmonicity, thermal expansion and the electrons' part.", "The k-points can move a metal's low modes far: in our tests a denser mesh raised one by half in one metal, and made a large imaginary one real in another.", "An instability that the Fermi surface causes between the calculated wavevectors could be missed, as could a weak one to a uniform strain.", "The Debye temperature is that of a Debye spectrum with the same mean frequency, and can lie far from the usual one, which rests on the sound waves.", "The dispersion's lines are in the reciprocal axes of the conventional cell, and run from Γ up to the wave that doubles the primitive cell. A point with * is interpolated, which is least sure for the lowest branches, and can make a real mode imaginary. On a superlattice under 10 Å across, a low mode with * can be off by half or more, as one was in our test of HfVGe.", "Wavevectors q are in the reciprocal axes of the conventional cell. After ≡ comes the shortest equivalent one.", "The values leave out spin–orbit coupling."], "caution": "Some of these results are doubtful; see the notes after them.", "values": {"has_imaginary_modes": false, "highest_frequency_cm-1": 161, "optical_frequencies_at_gamma_cm-1": [33, 34, 48, 52, 66, 71, 74, 86, 86, 100, 121, 131, 133, 137, 137, 154, 158, 158, 158, 160, 161], "frequencies_at_zone_boundary_cm-1": {"q = (1, 0, 0) ≡ (0, 1, 0)": [15, 15, 27, 28, 30, 50, 54, 54, 71, 74, 86, 86, 103, 121, 131, 133, 137, 137, 153, 157, 158, 158, 160, 160], "q = (1/2, 1/2, 1/2)": [60, 60, 62, 62, 77, 77, 78, 78, 80, 80, 94, 94, 98, 98, 124, 124, 134, 134, 135, 135, 140, 140, 145, 145], "q = (1/2, 1/2, 0)": [62, 67, 76, 81, 90, 90, 92, 93, 95, 95, 103, 103, 108, 109, 110, 110, 123, 124, 126, 127, 155, 155, 160, 160], "q = (0, 0, 1/2)": [63, 63, 77, 77, 90, 90, 92, 92, 95, 95, 102, 102, 107, 107, 114, 114, 122, 122, 128, 128, 155, 155, 157, 157], "q = (1, 0, 1/2) ≡ (0, 1, 1/2)": [64, 64, 76, 76, 90, 90, 92, 92, 96, 96, 102, 102, 107, 107, 114, 114, 123, 123, 128, 128, 154, 154, 157, 157]}, "dispersion_cm-1": {"(ζ, 0, 0)": {"ζ = 0": [0, 0, 0, 33, 34, 48, 52, 66, 71, 74, 86, 86, 100, 121, 131, 133, 137, 137, 154, 158, 158, 158, 160, 161], "ζ = 1/4*": [36, 43, 49, 60, 67, 71, 74, 82, 83, 84, 89, 93, 111, 113, 123, 127, 139, 142, 142, 143, 152, 152, 157, 159], "ζ = 1/2*": [62, 67, 76, 81, 90, 91, 92, 93, 94, 96, 103, 103, 108, 109, 110, 110, 123, 124, 126, 127, 155, 155, 160, 160], "ζ = 3/4*": [44, 46, 46, 51, 68, 72, 76, 83, 83, 84, 87, 93, 112, 112, 123, 127, 139, 141, 142, 142, 151, 152, 156, 159], "ζ = 1": [15, 15, 27, 28, 30, 50, 54, 54, 71, 74, 86, 86, 103, 121, 131, 133, 137, 137, 153, 157, 158, 158, 160, 160]}, "(0, ζ, 0)": {"ζ = 0": [0, 0, 0, 33, 34, 48, 52, 66, 71, 74, 86, 86, 100, 121, 131, 133, 137, 137, 154, 158, 158, 158, 160, 161], "ζ = 1/4*": [5, 5, 10, 32, 33, 48, 52, 65, 71, 74, 86, 86, 100, 121, 131, 133, 137, 137, 154, 158, 158, 158, 160, 161], "ζ = 1/2*": [9, 10, 19, 30, 31, 49, 53, 61, 71, 74, 86, 86, 101, 121, 131, 133, 137, 137, 154, 157, 158, 158, 160, 160], "ζ = 3/4*": [13, 14, 26, 28, 29, 50, 53, 57, 71, 74, 86, 86, 102, 121, 131, 133, 137, 137, 153, 157, 158, 158, 160, 160], "ζ = 1": [15, 15, 27, 28, 30, 50, 54, 54, 71, 74, 86, 86, 103, 121, 131, 133, 137, 137, 153, 157, 158, 158, 160, 160]}, "(0, 0, ζ)": {"ζ = 0": [0, 0, 0, 33, 34, 48, 52, 66, 71, 74, 86, 86, 100, 121, 131, 133, 137, 137, 154, 158, 158, 158, 160, 161], "ζ = 1/8*": [17, 22, 36, 38, 47, 55, 57, 72, 77, 78, 85, 86, 102, 118, 131, 134, 136, 137, 152, 154, 154, 156, 160, 161], "ζ = 1/4*": [35, 44, 51, 59, 70, 70, 72, 83, 83, 85, 87, 92, 112, 112, 124, 126, 138, 141, 142, 143, 150, 152, 157, 160], "ζ = 3/8*": [51, 65, 66, 70, 78, 80, 86, 87, 96, 96, 102, 103, 107, 112, 112, 119, 124, 126, 137, 138, 149, 154, 156, 158], "ζ = 1/2": [63, 63, 77, 77, 90, 90, 92, 92, 95, 95, 102, 102, 107, 107, 114, 114, 122, 122, 128, 128, 155, 155, 157, 157]}}, "density_of_states": {"bin_width_cm-1": 10, "percent_of_modes": [0, 0, 1, 2, 2, 5, 7, 9, 11, 10, 9, 6, 8, 10, 9, 11, 0]}, "mean_frequency_cm-1": 105, "mean_frequency_by_element_cm-1": {"Y": 123, "Te": 99}, "debye_temperature_of_the_mean_frequency_K": 201, "widest_gap_cm-1": 0, "zero_point_energy_meV_per_atom": 19.5, "vibrational_free_energy_meV_per_atom": {"50 K": 18, "100 K": 12, "200 K": -17, "298 K": -57, "600 K": -224, "1000 K": -506}, "vibrational_entropy_J_per_K_mol_atoms": {"50 K": 6.9, "100 K": 18.7, "200 K": 34.2, "298 K": 43.9, "600 K": 61.1, "1000 K": 73.8}, "isochoric_heat_capacity_J_per_K_mol_atoms": {"50 K": 12.7, "100 K": 20.5, "200 K": 23.7, "298 K": 24.4, "600 K": 24.8, "1000 K": 24.9}, "isochoric_specific_heat_at_298_K_J_per_g_K": 0.207, "mean_on_site_force_constant_N_per_m": {"Y": 84, "Te": 81}, "rms_displacement_along_one_axis_at_298_K_Å": {"Y": 0.094, "Te": 0.099}, "rms_displacement_along_one_axis_at_0_K_Å": {"Y": 0.042, "Te": 0.039}, "rms_displacement_by_axis_at_298_K_Å": {"Y": {"a": 0.091, "b": 0.096, "c": 0.095}, "Te": {"a": 0.095, "b": 0.104, "c": 0.096}}}, "measured": ["Measured: Debye temperature 184 K (in the charge-density-wave state, from the low-temperature heat capacity, on a single crystal)."], "structure": {"cell": {"a": 4.271, "b": 25.746, "c": 4.363}, "sites": [["Y", "4c", 0, 0.1702, 0.25], ["Te", "4c", 0, 0.2942, 0.25], ["Te", "4c", 0, 0.5726, 0.25], ["Te", "4c", 0, 0.9272, 0.25]], "relaxed_in": "r²SCAN+rVV10", "starting_structure": "a calculated one from the Materials Project"}, "ground_state": {"method": "r²SCAN+rVV10", "program": "dft", "energy_above_hull_meV_per_atom": 0, "magnetic_order": "none"}, "notes_on_the_results": {"notes": ["The zone's boundary is listed only where a wave doubles the cell. The softest mode there has 78% of its kinetic energy on Te and 22% on Y, and moves the atoms mostly along c.", "The spectrum has no gap wider than 6 cm⁻¹.", "The displacements are rough, since they rest on long waves that slide layers, chains or molecules past one another."]}, "run_times": {"this_property": ["r²SCAN+rVV10 single point, 40 runs: from 14 s (8 atoms, 432 k-points) to 3.0 min (16 atoms, 480 k-points) on 16 vCPUs, summing to 51 min.", "phonopy, phonon spectrum and thermal properties from given force constants (8 atoms): 2 s on 4 vCPUs (AMD EPYC).", "phonopy, phonon density of states from given force constants (8 atoms): 2 s on 4 vCPUs (AMD EPYC).", "phonopy, phonon dispersion from given force constants (8 atoms): 2 s on 4 vCPUs (AMD EPYC).", "Together these used 14 vCPU-hours."]}}